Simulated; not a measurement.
{"formula": "Y3ScO6", "space_group": "R-3", "property": "point defect", "of": {"defect": "interstitial Y"}, "method": {"name": "DD-RSH-CAM supercell at one k-point, with the atoms relaxed from where r²SCAN left them after a search in PBEsol, and corrected for its size", "program": "VASP 6.6.1, with our DFT code for the band gap and the permittivities, and pydefect 0.10.1 for the correction", "known_error": "This sort of defect wasn't checked systematically, but donors' levels deeper than 0.1 eV were 0.4 eV from measured ones on average, and anion vacancies' 0.2 eV; those tests had no relaxation in the hybrid."}, "notes": ["Charges from +3 to −3 were calculated, in a supercell of 80 atoms whose images lie 11.0 Å apart. There, at one mean-value k-point, away from Γ, VASP relaxed 32 defect structures with PBEsol, and then, with r²SCAN, the best at each charge that the defect held. A relaxation stops, often at its first step in the second functional, once it is predicted to gain under 4 meV more in the first or 8 meV in the second, and that gain is counted. One that runs out of steps may have up to 50 meV left. The size correction (after Kumagai and Oba) uses a static permittivity of 12.2 to 13.6 by axis.", "Each charge's spin was chosen in PBEsol, at a k-point that splits degenerate levels, so a higher one may be the true one. Only its likeliest places were calculated, so a lower one may have been missed. Only the nearest neighbours are listed, so longer bonds may be left out.", "The remaining notes are on the crystal's structure and ground state.", "The gap in r²SCAN is typically 20 to 30% too narrow, by our tests."], "caution": "Some of these results are doubtful; see the notes after them.", "values": {"host_band_gap_eV": 7.54}, "structure": {"cell": {"a": 9.444, "c": 10.956}, "sites": [["Y", "18f", 0.0412, 0.267, 0.2058], ["Sc", "3a", 0, 0, 0], ["Sc", "3b", 0, 0, 0.5], ["O", "18f", 0.0278, 0.1856, 0.8797], ["O", "18f", 0.0274, 0.2092, 0.4033]], "relaxed_in": "r²SCAN", "starting_structure": "a calculated one from the Materials Cloud three-dimensional crystals database, as copied in the data set Massive Atomic Diversity"}, "ground_state": {"method": "r²SCAN", "program": "our DFT code", "energy_above_hull_meV_per_atom": 0, "magnetic_order": "none"}, "notes_on_the_results": {"notes": ["VASP then relaxed the perfect cell and seven of the defect's structures in DD-RSH-CAM, on the same lattice. The perfect cell's atoms moved by up to 0.02 Å, which gained 0.05 eV, and the defect's structures were given the same moves beforehand. The valence-band top is the perfect cell's highest level, moved by r²SCAN's step from its k-point to the true top. The gap of 7.54 eV is DD-RSH-CAM's by our DFT code on r²SCAN's structure, less the 0.03 eV by which relaxing narrowed it at the cell's k-point. DD-RSH-CAM's share of exact exchange falls from 100% at short range to 26% at long range, which is the inverse of the crystal's electronic permittivity, and is half way between at 0.3 Å.", "With r²SCAN, VASP also ran the states that are stable or nearly so in a larger supercell, of 180 atoms whose images lie 14.5 Å apart, but at a charge of 0, a carrier that was held in the first cell didn't stay localised there. So they all keep the first cell's energies, of which that state's is less sure than usual.", "As the Fermi level rises through the gap, the defect's charge goes from +3 to +2, then +1, then 0, then −1, then −2. (+3/+2) lies 5.06 eV above the valence-band top and 2.49 eV below the conduction-band bottom. (+2/+1) lies 5.47 eV above the valence-band top and 2.08 eV below the conduction-band bottom. (+1/0) lies 6.56 eV above the valence-band top and 0.98 eV below the conduction-band bottom. (0/−1) lies 6.71 eV above the valence-band top and 0.83 eV below the conduction-band bottom. (−1/−2) lies 7.19 eV above the valence-band top and 0.35 eV below the conduction-band bottom.", "Counting from the valence-band top, the study from r²SCAN's energies, in HSE06's gap of 6.2 eV, has (+3/+2) at 3.88 eV; (+2/+1) at 4.33 eV; (+1/0) at 5.36 eV; (0/−1) at 5.51 eV; (−1/−2) at 5.98 eV. That puts (+3/+2) 2.34 eV, (+2/+1) 1.89 eV, (+1/0) 0.85 eV, (0/−1) 0.70 eV and (−1/−2) 0.24 eV below HSE06's conduction-band bottom.", "At a charge of +3, it has 6 O at 2.16 to 2.27 Å. At a charge of +2, with one unpaired electron and 61% of the atoms' spin on one Sc, it has 6 O at 2.15 to 2.33 Å, and one Sc atom has moved 0.8 Å away from it. At a charge of +1, it has 6 O at 2.16 to 2.37 Å, and one Sc atom has moved 0.9 Å away from it. At a charge of 0, with one unpaired electron and 63% of the atoms' spin on one Sc and three Y, it has 6 O at 2.15 to 2.38 Å, and one Sc atom has moved 1.0 Å away from it. At a charge of −1, with two unpaired electrons and 64% of the atoms' spin on three Y and one Sc, it has 6 O at 2.16 to 2.38 Å, and one Sc atom has moved 1.1 Å away from it.", "At a charge of −3 it can rearrange, but the best such structure that was found misses being stable by 0.58 eV where it comes nearest: it has 7 O at 2.14 to 2.46 Å.", "The defect's own relaxation in DD-RSH-CAM gained 0.03 eV at +3, 0.05 eV at +2, 0.04 eV at +1, 0.05 eV at 0, 0.06 eV at −1, 0.09 eV at −2 and 0.24 eV at −3.", "At a charge of +2 the defect can capture a hole from the valence-band top, which frees 5.06 eV. The atoms then move, by 3.3 amu^½ Å in mass-weighted distance, and give 1.45 eV to phonons, so the emission peaks at 3.60 eV. Of that relaxation, 0.29 eV is the correction for the cell's size, mostly for the ions' polarisation beyond it. The motion and its forces are only those within the cell. By the forces that set off that motion, the phonons' mean energy is 50 meV, and so the Huang–Rhys factor is 29. That makes the band 0.63 eV wide at half its height in the cold, and 0.73 eV at 300 K. The two states' parabolas cross 2.2 eV up, which is the classical barrier to capture without light. Any error in DD-RSH-CAM's gap passes into these energies. Stiff modes rule the phonons' mean energy, so the Huang–Rhys factor is a lower bound. This hybrid's light wasn't checked against measurement.", "The charge 0 is stable by only 0.08 eV, which is within this method's error, so it may not be stable at all. In the study in r²SCAN, the last electron at a charge of −1 and −2 is bound hardly more deeply, if at all, than one that traps itself in the perfect crystal, which gains 0.56 eV with its self-interaction avoided. So it may belong or pass to the host, and those charges may not be stable. In our tests on nine oxides of Zn, Cd or main-group metals, DD-RSH-CAM's gap was always wider than the measured one, by 0.7 eV on average. So this gap may be too wide, and levels may lie nearer one edge or both than is given."]}, "run_times": {"this_property": ["Our DFT code, r²SCAN DFPT permittivity and Born charges with their ground state (20 atoms, 54 k-points, further k-points of its own for the field's response): 11 s on 16 vCPUs (AMD EPYC).", "Our DFT code, RPA@r²SCAN dielectric matrix at one q-point with its ground state (20 atoms, 4 k-points, 1,177 empty bands, 150 eV screening cutoff): 27 s on 16 vCPUs (AMD EPYC).", "Our DFT code, DD-RSH-CAM single point (20 atoms, 3×3×3 k-mesh): 38 s on 16 vCPUs (AMD EPYC).", "Our DFT code, DD-RSH-CAM's screened stand-in single point with band energies (20 atoms, 3×3×3 k-mesh, bands at 6 k-points): 99 s on 16 vCPUs (AMD EPYC).", "Our DFT code, r²SCAN single point (20 atoms, 54 k-points): 10 s on 4 vCPUs (Intel Xeon 6975P-C).", "Our DFT code, HSE06 single point with band energies (20 atoms, 3×3×3 k-mesh, bands at 6 k-points): 87 s on 16 vCPUs (AMD EPYC).", "Our DFT code, r²SCAN single point with band energies (20 atoms, 81 k-points, bands at 4 k-points): 8 s on 4 vCPUs (AMD EPYC 9R45).", "Our DFT code, r²SCAN DFPT Γ-point phonons, permittivity and Born charges with their ground state (20 atoms, 54 k-points, further k-points of its own for the field's response): 1.7 min on 16 vCPUs (Intel Xeon).", "pydefect, finite-size charge corrections, 50 runs: 1 to 3 s each on 4 vCPUs, summing to 2.0 min.", "Its runs, timed or not, include those on the perfect crystal, and the semilocal search for the defect's structures."]}}